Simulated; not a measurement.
{"formula": "Mn2Rh", "space_group": "Cmcm", "property": "plasma frequency and Fermi velocity", "method": {"name": "r²SCAN", "program": "The DFT code and BoltzTraP2 26.3.1", "known_error": "In our tests on 28 metals, its plasma frequencies missed the measured ones by 13% in the median and were mostly too high, most of all in the magnets Fe and FeSn, at 1.7 and 2.6 times the measured."}, "notes": ["BoltzTraP2 interpolated the bands from 1017 irreducible k-points. The sums over the Fermi surface are at 300 K, without spin–orbit coupling. The plasma frequency is Drude's, unscreened. All electrons are taken to have one mean free path λ, which isn't calculated. Correlations that make electrons heavier are left out.", "These are the figures of the magnetic order that is given, and can change much with that order.", "The remaining notes are on the crystal's structure and ground state.", "r²SCAN can give a metal moments that are too large, or that the real one lacks, and can choose the wrong order.", "r²SCAN's large moments on Mn made several metals' volumes over 5% too large in our tests."], "values": {"plasma_frequency_eV": 3.61, "rms_fermi_velocity_1e5_m_per_s": 3.9, "resistivity_times_mean_free_path_1e-16_ohm_m2": 15.7, "lowest_plasma_frequency_eV": 2.15, "highest_plasma_frequency_eV": 4.58, "resistivity_times_mean_free_path_along_best_axis_1e-16_ohm_m2": 9.11, "resistivity_times_mean_free_path_along_worst_axis_1e-16_ohm_m2": 46.9}, "structure": {"cell": {"a": 3.753, "b": 11.73, "c": 3.8}, "sites": [["Mn", "4c", 0, 0.0772, 0.25], ["Mn", "4c", 0, 0.7536, 0.25], ["Rh", "4c", 0, 0.413, 0.25]], "relaxed_in": "r²SCAN", "starting_structure": "a calculated one from the Alexandria database"}, "ground_state": {"method": "r²SCAN", "program": "dft", "energy_above_hull_meV_per_atom": 0, "magnetic_order": "antiferromagnetic"}, "notes_on_the_results": {"notes": ["The plasma frequency is 4.58 eV along c, 3.68 along a and 2.15 along b, with a root mean square of 3.61. On their own k-mesh, these sums have 0.46 states per eV and atom at the Fermi level.", "The resistivity times λ is 9.11 × 10⁻¹⁶ Ω m² along c, 16.7 along a and 46.9 along b, with a harmonic mean of 15.7."]}, "run_times": {"this_property": ["r²SCAN single point with band energies, 6 runs (6 atoms, 972 k-points, spin-polarised): from 22 s (bands at 156 k-points) to 27 s (bands at 509 k-points) on 16 vCPUs (AMD EPYC), summing to 2.4 min.", "BoltzTraP2, band interpolation and Boltzmann transport, 3 runs (6 atoms, 10 bands): from 7 s (156 irreducible k-points) to 13 s (1,017 irreducible k-points) on 4 vCPUs (Intel Xeon), summing to 29 s.", "Together these used 40 vCPU-minutes."]}}